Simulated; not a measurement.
{"formula": "RbTl2Cu2Br7", "space_group": "R32", "property": "relaxed structure and formation energy", "method": {"name": "r²SCAN+rVV10", "program": "our DFT code"}, "notes": ["The values with spin–orbit coupling rest on a further run, with no atom moved and the spins started along c. All the others leave it out. In our tests on six compounds, our DFT code and VASP differed by 0.01 eV per atom on average in the coupling's effect on the formation energy.", "The hull is built from a list of measured and predicted phases of these elements, in the same method. Most of those were relaxed by a learned potential and then loosely by DFT, which in a few left the potential's cell as it was.", "In our tests the cohesive energies of 22 transition metals missed by 0.4 eV per atom on average, and a compound carries its elements' errors in proportion.", "Without spin–orbit coupling, which lowers free atoms of Tl, Pb, Bi and Po, the cohesive energy is too high.", "The states at the Fermi level are averaged over about 0.1 eV.", "A label such as Br1 counts that element's sites, in the structure's order.", "The formation energy is relative to bcc Rb, hcp Tl, fcc Cu and solid Br₂.", "Our list of phases has no other structure of this formula, so none was compared.", "r²SCAN binds monovalent Cu in halides too weakly against divalent Cu and the metal, by 0.3 to 0.5 eV for each Cu atom in our tests against measurement. So it makes the real CuCl, CuBr and CuI unstable, and halides with less Cu too stable.", "Without a U, r²SCAN+rVV10 can turn an insulating oxide or halide with moments into a metal.", "r²SCAN+rVV10 can give a metal moments that are too large, or that the real one lacks, and can choose the wrong order."], "caution": "Some of these results are doubtful; see the notes after them.", "structure": {"cell": {"a": 6.73, "c": 31.727}, "sites": [["Rb", "3a", 0, 0, 0], ["Tl", "6c", 0, 0, 0.1808], ["Cu", "6c", 0, 0, 0.4231], ["Br", "3b", 0, 0, 0.5], ["Br", "18f", -0.0164, 0.3252, 0.0796]], "relaxed_in": "r²SCAN+rVV10", "before_relaxation": {"source": "a calculated one from the Alexandria database", "space_group": "R32", "cell": {"a": 7.262, "c": 32.279}, "sites": [["Rb", "3a", 0, 0, 0], ["Tl", "6c", 0, 0, 0.1964], ["Cu", "6c", 0, 0, 0.4233], ["Br", "3b", 0, 0, 0.5], ["Br", "18f", 0.0052, 0.353, 0.0748]]}}, "values": {"formation_energy_eV_per_atom": -0.739, "energy_above_hull_meV_per_atom": 131, "cohesive_energy_eV_per_atom": 2.75, "band_gap_eV": 0.0, "states_at_fermi_level_per_eV_per_atom": 0.46, "unenhanced_sommerfeld_coefficient_mJ_per_K2_per_mol_of_atoms": 1.08, "density_g_per_cm3": 4.73, "volume_Å3_per_atom": 34.57, "magnetic_order": "ferromagnetic", "kind_of_order_is_decided_in_this_method": false, "net_moment_μB_per_formula_unit": 2.0, "formation_energy_with_spin_orbit_eV_per_atom": -0.711, "band_gap_with_spin_orbit_eV": 0.0, "states_at_fermi_level_with_spin_orbit_per_eV_per_atom": 0.51, "dimensions_of_bonding": 3, "is_polar": false, "nearest_neighbours_Å": {"Cu–Br": 2.35, "Tl–Br": 3.17, "Rb–Br": 3.38}, "neighbours": {"Rb": "6 Br at 3.38 Å [distorted RbBr₆ trigonal prism]", "Tl": "3 Br at 3.17 Å [distorted TlBr₃ trigonal pyramid]", "Cu": "4 Br (3 at 2.35 and 1 at 2.44 Å) [CuBr₄, with angles of 98 and 118°]", "Br1": "2 Cu at 2.44 Å (180° apart)", "Br2": "1 Cu at 2.35 Å, 1 Tl at 3.17 Å and 1 Rb at 3.38 Å"}, "shortest_distances_of_other_pairs_Å": {"Tl–Tl": 3.99}, "lowest_mixture_of_other_formulas": [{"formula": "RbCuBr3", "space_group": "I4/mcm", "share_of_atoms": 0.417, "formation_energy_eV_per_atom": -1.071, "structure_is_from": "OQMD"}, {"formula": "TlCuBr3", "space_group": "P2_1/c", "share_of_atoms": 0.417, "formation_energy_eV_per_atom": -0.636, "structure_is_by_analogy": true}, {"formula": "TlBr", "space_group": "Pm-3m", "share_of_atoms": 0.167, "formation_energy_eV_per_atom": -0.954, "structure_is_from": "the Materials Project"}], "energy_above_that_mixture_meV_per_atom": 131}, "notes_on_the_results": {"notes": ["DFT reaches this structure both by itself and after a learned potential has taken the relaxation's first steps. No distortion of lower symmetry was looked for, except any that an order of spins or orbitals brings, so the crystal may be unstable against one.", "The crystal's relaxation moved far from the starting structure.", "Through its 3 Br, Tl shares corners with 3 Cu. Through its 4 Br, Cu shares corners with 3 Tl and 1 Cu (Cu–Br–Cu 180°). That count leaves out Rb.", "The magnetic order is undecided, since the lowest states are too close to rank with confidence."], "on_the_method": {"known_error": "On compounds with a large volume per atom in our tests, it missed measured formation enthalpies by 0.06 eV per atom and volumes by 1.7% on average. Its competing phases and elements may have used any of our builds. Put on one zero, their energies agreed within 0.13 meV per atom in nine of ten, but about one magnetic run in fifty ended in another state."}}, "run_times": {"relaxation_and_ground_state": ["The learned potential PET-MAD, first guess at the structure, which DFT may not use (12 atoms): 14 s on 4 vCPUs (AMD EPYC).", "Our DFT code, r²SCAN+rVV10 single point, 4 runs (12 atoms): from 14 s (49 k-points, spin-polarised, light settings) to 25 s (108 k-points, light settings) on 4 vCPUs (Intel Xeon), summing to 81 s.", "Our DFT code, r²SCAN+rVV10 single point, 9 runs (spin-polarised, light settings): from 10 s (12 atoms, 108 k-points) to 49 s (12 atoms, 49 k-points) on 16 vCPUs, summing to 3.6 min.", "Our DFT code, r²SCAN+rVV10 relaxation, 5 runs (spin-polarised): from 13 s (12 atoms, 32 k-points, 2 steps) to 55 s (24 atoms, 128 k-points, 2 steps) on 16 vCPUs (Intel Xeon), summing to 3.3 min.", "Our DFT code, r²SCAN+rVV10 single point, 10 runs (spin-polarised, light settings): from 26 s (12 atoms, 64 k-points) to 2.4 min (24 atoms, 54 k-points) on 16 vCPUs (Intel Xeon), summing to 10 min.", "Our DFT code, r²SCAN+rVV10 single point with band energies, 3 runs (12 atoms, 256 k-points, spin-polarised): from 29 s (bands at 30 k-points) to 45 s (bands at 68 k-points) on 16 vCPUs (Intel Xeon), summing to 1.9 min.", "Our DFT code, r²SCAN+rVV10 single point with density of states (12 atoms, 49 k-points, 392-point k-mesh for the density of states, spin-polarised): 65 s on 16 vCPUs (Intel Xeon).", "Our DFT code, r²SCAN+rVV10+SOC single point with density of states (12 atoms, 49 k-points, 392-point k-mesh for the density of states): 46 s on 16 vCPUs (Intel Xeon).", "Together these used 5.7 vCPU-hours."]}}